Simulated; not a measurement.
{"formula": "Ga3Ge", "space_group": "P4/mmm", "property": "plasma frequency and Fermi velocity", "method": {"name": "r²SCAN", "program": "The DFT code and BoltzTraP2 26.3.1", "known_error": "In our tests on 28 metals, its plasma frequencies missed the measured ones by 13% in the median and were mostly too high, most of all in the magnets Fe and FeSn, at 1.7 and 2.6 times the measured."}, "notes": ["BoltzTraP2 interpolated the bands from 16350 irreducible k-points. The sums over the Fermi surface are at 300 K, without spin–orbit coupling. The plasma frequency is Drude's, unscreened. All electrons are taken to have one mean free path λ, which isn't calculated. Correlations that make electrons heavier are left out."], "structure": {"cell": {"a": 5.132, "c": 2.782}, "sites": [["Ga", "1a", 0, 0, 0], ["Ga", "2e", 0, 0.5, 0.5], ["Ge", "1c", 0.5, 0.5, 0]], "relaxed_in": "r²SCAN", "starting_structure": "a calculated one from the Alexandria database"}, "values": {"plasma_frequency_eV": 12.06, "rms_fermi_velocity_1e5_m_per_s": 15.9, "resistivity_times_mean_free_path_1e-16_ohm_m2": 5.53, "lowest_plasma_frequency_eV": 11.26, "highest_plasma_frequency_eV": 13.52, "resistivity_times_mean_free_path_along_best_axis_1e-16_ohm_m2": 4.47, "resistivity_times_mean_free_path_along_worst_axis_1e-16_ohm_m2": 6.27}, "ground_state": {"method": "r²SCAN", "program": "dft", "energy_above_hull_meV_per_atom": 251, "magnetic_order": "none"}, "notes_on_the_results": {"notes": ["The plasma frequency is 11.26 eV in the ab plane and 13.52 along c, with a root mean square of 12.06. On their own k-mesh, these sums have 0.40 states per eV and atom at the Fermi level.", "The resistivity times λ is 6.27 × 10⁻¹⁶ Ω m² in the ab plane and 4.47 along c, with a harmonic mean of 5.53.", "The remaining notes are on the crystal's structure and ground state.", "The crystal's relaxation began in space group Pmm2 with 4 atoms in the primitive cell, and ended within 0.03 Å of the higher symmetry of space group P4/mmm."]}, "run_times": {"this_property": ["r²SCAN single point with band energies, 7 runs (4 atoms, 560 k-points): from 11 s (bands at 176 k-points) to 16 s (bands at 320 k-points) on 4 vCPUs (AMD EPYC), summing to 95 s.", "r²SCAN single point with band energies, 10 runs (4 atoms, 560 k-points): from 8 s (bands at 1,127 k-points) to 18 s (bands at 3,270 k-points) on 16 vCPUs (AMD EPYC), summing to 2.2 min.", "BoltzTraP2, band interpolation and Boltzmann transport, 4 runs (4 atoms, 5 bands): from 8 s (425 irreducible k-points) to 73 s (2,996 irreducible k-points) on 4 vCPUs (AMD EPYC), summing to 1.8 min.", "BoltzTraP2, band interpolation and Boltzmann transport, 2 runs (4 atoms, 5 bands): 3.8 min (7,943 irreducible k-points) and 17 min (16,350 irreducible k-points) on 32 vCPUs (AMD EPYC).", "Together these used 12 vCPU-hours."]}}